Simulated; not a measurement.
{"kind": "the pinning of a ferroelectric domain wall by a point defect", "material": "PbTiO₃", "phase": "the tetragonal perovskite (P4mm), whose non-polar parent is cubic", "condition": "a bulk crystal with a and b held at SrTiO₃'s measured lattice constant (doi:10.1007/s002690000103) and c relaxed, as in an epitaxial film", "wall": "180° wall on (100)", "defect": "K in place of Pb, with a charge of −1", "site": "at (0, 0, 0) of the non-polar parent's cell", "method": "Plane-wave PAW DFT at 0 K, with no applied field and no zero-point energy, in our DFT code, whose builds are named with the runs below. The main method is r²SCAN+rVV10, on whose forces the structures were relaxed. The periodic cell has 180 sites and two walls, and is 35 Å long. Its vectors are held at the clean cell's, midway through a step. The defect repeats every 7.8 Å along the wall, one to 65 Å², and every energy is for that area. A uniform background balances its charge, with no correction. Its images make a charged sheet, whose field can attract a wall that is more polarisable than a domain. One wall was put at 4 places, 3.9 Å apart. At each, the defect began on its own site, wherever the switching had carried that, and its diffusion wasn't searched. Deep in a domain the defect lies 11.7 Å or more from either wall. Each time DFT relaxed it, the learned potential PET-MAD then relaxed 11 shaken copies, and DFT tried the lowest other forms that it found, and those from the wall's other places, if any. A wall's stated distance leaves out any slide or lean of under a fifth of a step. At its lowest place, the host's moves and any empty site count from a clean cell whose wall lies only about there, which can shift them by 0.1 Å or more. A climbing elastic band joins each place to the next. It began on the clean wall's path, and on another too where PET-MAD found a lower one from other orders of the moving rows. The wall was held flat, so that all the rows of atoms in one plane reverse together, and PET-MAD proposed the band's steps. A wall that moves row by row meets lower barriers. The values in r²SCAN, PBEsol, LDA and HSE06 are single points on the main method's structures, which tend to agree better than separate relaxations would. In one test such points' barriers in the LDA and HSE06 changed by 15 mJ/m² with the cell's length, or about a fifth of a typical 180° wall's. Our DFT code's energies are on a shifted 3×3×1 k-mesh, where the relaxations and the images of the bands had 2×2×1, at a cutoff of 540 eV (510 in HSE06). Its search for lower electronic states was on for each of those points, which were closed shells, without spin.", "numerical_checks": "For 55 cases in AlN, GaN and ZnO, a cell of 1.5 or 2 times the area, with longer columns, changed 54 bindings by 0.012 eV on average (7% of their mean size, and 0.15 eV at most, though some under 0.04 eV rose by half or more), and one by 0.22 eV, or 46% (GaN's N vacancy with a charge of +3, which took another form in the wider cell). But the barrier through the defect, less the clean wall's, fell in 46 of the 47 that have one, on average by about 100% of its mean size, and in nine enough to change its sign. For three defects in PbTiO₃, at 2.25 times the area, those two changes were 27% and 87%. For six at HfO₂'s Pbca wall, at twice the area, they were 7% and 104%, and for a charged vacancy the second changed sign. At another of HfO₂'s (010) walls three bindings fell by 8 to 38%, most for a charged vacancy that had held the wall partway through a step. So barriers, and such bindings, hold only for the cell that is named. Other walls of fluorites, and the niobates, hadn't been compared so. In 16 cases VASP's bindings on the same structures differed by 4% on average. Three times as many shaken copies changed none of 15 defects in AlN, HfO₂ and PbTiO₃ by over 1 meV, but shakes can miss a lower form altogether. Only fluorites can have had such starts, and the method says if they did. ", "series": ["The 180° wall on (100), in PbTiO₃, a bulk crystal with a and b held at SrTiO₃'s measured lattice constant (doi:10.1007/s002690000103) and c relaxed, as in an epitaxial film, with a defect at (0, 0, 0) of the non-polar parent's cell, in a supercell of 180 sites, changing the defect"], "lab_check": "No measured barrier or binding energy was found, nor any directly measured wall energy, so those are unchecked. The check on walls' widths was missed. In the main method PbTiO₃'s 90° wall has a width 2ξ of 3.5 Å, against 10 to 15 Å imaged at room temperature (65 to 77% less), and its energy of 70 mJ/m² is 40% above an estimate from those images (both as quoted in arXiv:cond-mat/0109257). Its 180° wall on SrTiO₃'s lattice goes from −90% to +90% in 1.4 cells, against 2 to 3 (arXiv:2209.01912). BaTiO₃'s 90° wall couldn't be compared, since its unstrained tetragonal phase is unstable at 0 K. PbTiO₃'s c/a is 1.086 in the main method and 1.167 in plain r²SCAN, against 1.064 at room temperature (2 and 10% more; doi:10.1107/S2052520616005114). Fe paired with an oxygen vacancy pins walls more than Nb does, as the hardening of PZT suggests (PMC5458888).", "frame": "The wall lies in the xy plane, with the domain A above it and B below, and a step moves it upwards, so that B grows. From the non-polar parent, A's cations are shifted against its anions towards +x, and B's towards −x, and at a 90° wall both towards +z as well. A row is a line of atoms along x.", "meanings": "The binding energy is how far the lowest of the wall's places lies below the defect deep in the domain that it prefers. It's about zero or negative for a defect that repels the wall. The highest climb is the largest rise from any place to a later one as the wall passes, where steps beyond those calculated are taken to have the clean barrier.", "binding_energy_eV": {"r²SCAN+rVV10": 0.174, "r²SCAN": 0.176, "PBEsol": 0.156, "LDA": 0.168, "HSE06": 0.191}, "energy_deep_in_B_less_that_deep_in_A_eV": {"r²SCAN+rVV10": 0.0, "r²SCAN": 0.001, "PBEsol": 0.0, "LDA": 0.001, "HSE06": 0.001}, "clean_wall's_barrier_eV": {"r²SCAN+rVV10": 0.335, "r²SCAN": 0.349, "PBEsol": 0.336, "LDA": 0.379, "HSE06": 0.417}, "barrier_of_the_step_through_the_defect_upwards_and_downwards_eV": {"r²SCAN+rVV10": [0.401, 0.257], "r²SCAN": [0.414, 0.268], "PBEsol": [0.392, 0.264], "LDA": [0.432, 0.291], "HSE06": [0.49, 0.329]}, "highest_climb_to_pass_the_defect_upwards_and_downwards_eV": {"r²SCAN+rVV10": [0.509, 0.509], "r²SCAN": [0.525, 0.525], "PBEsol": [0.492, 0.492], "LDA": [0.548, 0.547], "HSE06": [0.609, 0.608]}, "agreement": "The methods agree on the sign of the defect's binding energy to the wall, and span 18% of the largest value. Every method puts the barrier of the step through the defect, as the mean of its two directions, less the clean wall's within 0.02 of zero. The methods agree on the sign of the highest climb to pass the defect, in the harder direction, less the clean wall's barrier, and span 19% of the largest value.", "as_the_wall_passes": {"states": ["defect deep in A", "wall 3.9 Å below the defect", "top of band 1", "wall 0.0 Å below the defect", "top of band 2", "wall 3.9 Å above the defect", "top of band 3", "wall 7.8 Å above the defect", "defect deep in B"], "energies_eV": {"r²SCAN+rVV10": [0.0, -0.034, 0.222, -0.174, 0.227, -0.03, 0.319, -0.001, 0.0], "r²SCAN": [0.0, -0.035, 0.234, -0.176, 0.238, -0.03, 0.333, -0.001, 0.001], "PBEsol": [0.0, -0.032, 0.232, -0.156, 0.236, -0.028, 0.322, -0.001, 0.0], "LDA": [0.0, -0.033, 0.259, -0.168, 0.264, -0.027, 0.365, 0.0, 0.001], "HSE06": [0.0, -0.036, 0.294, -0.191, 0.299, -0.031, 0.402, -0.002, 0.001]}}, "in_r²SCAN+rVV10": {"clean_wall_energy_mJ_per_m2": 177, "single_domain": {"lattice_Å": {"a": 3.905, "c": 4.133}, "tensile_stress_GPa": {"a": 1.4, "c": 0.0}, "change_of_polarisation_as_the_wall_passes_by_Berry_phases_µC_per_cm2": 180.6}, "deep_in_A": {"K in place of Pb": {"distances_to_the_nearest_counter_ions_Å": [2.76, 2.76, 2.76, 2.76, 2.78, 2.78], "Bader_charge": 0.83}, "furthest_move_of_a_host_atom": "O, by 0.10 Å"}, "deep_in_B": {"K in place of Pb": {"distances_to_the_nearest_counter_ions_Å": [2.76, 2.76, 2.76, 2.76, 2.78, 2.78], "Bader_charge": 0.83}, "furthest_move_of_a_host_atom": "O, by 0.10 Å"}, "at_the_lowest_of_the_wall's_places": {"K in place of Pb": {"distances_to_the_nearest_counter_ions_Å": [2.77, 2.77, 2.8, 2.81, 2.81, 2.81], "Bader_charge": 0.83}, "furthest_move_of_a_host_atom": "O, by 0.08 Å"}}, "from_the_last_filled_level_to_the_first_empty_one_on_the_k-mesh_deep_in_A_deep_in_B_and_at_the_lowest_place_eV": {"r²SCAN+rVV10": [2.43, 2.43, 2.45], "HSE06": [3.32, 3.32, 3.34], "with_the_walls_and_no_defect": {"r²SCAN+rVV10": 2.45, "HSE06": 3.34}}, "structure_in_r²SCAN+rVV10": {"about": "The atoms within 3.9 Å of the defect at the lowest of the wall's places, in Å from it.", "atoms": ["K 0.000 0.000 0.000", "O -0.100 1.954 1.955", "O 0.097 1.952 -1.959", "O 1.978 -0.044 1.988", "O -1.977 -0.045 -1.991", "O -0.109 -2.028 1.942", "O 0.108 -2.028 -1.946", "O 2.115 1.904 -0.008", "O -2.123 1.904 0.007", "O 2.057 -2.062 0.000", "O -2.063 -2.061 -0.001", "O -2.184 -0.041 1.972", "O 2.181 -0.042 -1.976", "Ti 1.884 1.954 -1.920", "Ti -1.885 1.955 1.922", "Ti 1.909 -1.937 -1.933", "Ti -1.909 -1.937 1.934", "Ti -2.215 -1.926 -1.928", "Ti 2.215 -1.925 1.930", "Ti 2.196 1.963 1.919", "Ti -2.197 1.965 -1.918", "Pb 0.014 -3.787 0.008", "Pb -0.340 -0.001 -3.872", "Pb 0.343 -0.002 3.879"]}, "run_times": ["r²SCAN+rVV10 relaxation of the unit cell in our DFT code, with starts or steps proposed by the learned potential PET-MAD, and its Berry phases, 2 runs (5 atoms): 31 to 37 s each on 8 vCPUs (AMD EPYC).", "r²SCAN+rVV10 relaxations and elastic bands of a clean wall in our DFT code, with starts or steps proposed by the learned potential PET-MAD (45 atoms): 1,074 s on 8 vCPUs (AMD EPYC).", "r²SCAN+rVV10 single points in our DFT code, with a search for lower electronic states (45 atoms): 263 s on 8 vCPUs (AMD EPYC).", "r²SCAN+rVV10 relaxations and elastic bands of the clean wall in the defect's cell, in our DFT code, with starts or steps proposed by the learned potential PET-MAD (180 atoms): 1,959 s on 16 vCPUs (AMD EPYC).", "r²SCAN+rVV10 relaxations of the defect with the wall at one place, in our DFT code, with starts or steps proposed by the learned potential PET-MAD, 6 runs (180 atoms): 263 to 446 s each on 16 vCPUs (AMD EPYC).", "r²SCAN+rVV10 relaxations in our DFT code, where the defect's forms at the wall's places differed, from each other's: 12 s on 16 vCPUs (AMD EPYC).", "r²SCAN+rVV10 elastic bands of one step of the wall, in our DFT code, with starts or steps proposed by the learned potential PET-MAD, 3 runs (180 atoms): 937 to 1,708 s each on 16 vCPUs (AMD EPYC).", "r²SCAN+rVV10 single points in our DFT code, with a search for lower electronic states, 2 runs (180 atoms): 2,057 to 3,654 s each on 16 vCPUs (AMD EPYC, AMD EPYC 9755).", "r²SCAN single points in our DFT code, with a search for lower electronic states, 2 runs (180 atoms): 1,977 to 3,339 s each on 16 vCPUs (AMD EPYC, AMD EPYC 9755).", "PBEsol single points in our DFT code, with a search for lower electronic states, 2 runs (180 atoms): 1,098 to 1,201 s each on 16 vCPUs (AMD EPYC 9755, Intel Xeon).", "LDA single points in our DFT code, with a search for lower electronic states, 2 runs (180 atoms): 327 to 2,418 s each on 16 vCPUs (AMD EPYC, Intel Xeon Platinum 8259CL).", "HSE06 single points in our DFT code, with a search for lower electronic states, 2 runs (180 atoms): 246 to 431 s each on one H100."]}